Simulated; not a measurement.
{"formula": "Ca6ZrO8", "space_group": "Fm-3m", "property": "shifts of the vibrations at Γ with pressure", "method": {"name": "harmonic modes at Γ, from force constants by perturbation theory in r²SCAN, in cells with 2% less and more volume, with the shape and atoms relaxed", "program": "The DFT code, with our own scripts for the modes and their slopes", "known_error": "In our tests on 14 insulators without moments, half of 62 measured slopes, all under 10 cm⁻¹ per GPa, were met within 0.4, and nine in ten within 1.1."}, "notes": ["A Grüneisen parameter is −d ln ν/d ln V, and a slope is that times the frequency over the bulk modulus, both at zero pressure and 0 K.", "In our tests, two codes' Grüneisen parameters differed by up to 0.15 for lines above 170 cm⁻¹, and mostly by up to 0.4 for those from 90 to 150, and none under 90 was compared. For a line near 90 cm⁻¹ that pressure softens fast, they were −5.9 and −4.4.", "Polar modes are taken at their transverse frequencies.", "The remaining notes are on the crystal's structure and ground state.", "The gap in r²SCAN is typically 20 to 30% too narrow, by our tests."], "structure": {"cell": {"a": 9.542}, "sites": [["Ca", "24d", 0, 0.25, 0.25], ["Zr", "4a", 0, 0, 0], ["O", "8c", 0.25, 0.25, 0.25], ["O", "24e", 0.2214, 0, 0]], "relaxed_in": "r²SCAN", "starting_structure": "a calculated one, made by putting other elements into a structure from the Materials Project or the Crystallography Open Database and relaxing it with the learned potential PET-OMat"}, "values": {"highest_mode_slope_cm-1_per_GPa": 2.7, "highest_mode_gruneisen_parameter": 0.48, "least_gruneisen_parameter_of_modes_from_50_cm-1": 0.48, "modes": [{"frequency_cm-1": 120, "symmetry": "T2u", "allowed_in": "neither Raman nor infrared", "gruneisen_parameter": 1.6, "slope_cm-1_per_GPa": 1.8, "kinetic_energy_and_motion": "Ca 97%"}, {"frequency_cm-1": 170, "symmetry": "T1u", "allowed_in": "infrared", "gruneisen_parameter": 0.71, "slope_cm-1_per_GPa": 1.1, "kinetic_energy_and_motion": "Zr 49%, Ca 46%"}, {"frequency_cm-1": 195, "symmetry": "Eu", "allowed_in": "neither Raman nor infrared", "gruneisen_parameter": 2.0, "slope_cm-1_per_GPa": 3.6, "kinetic_energy_and_motion": "Ca 100%"}, {"frequency_cm-1": 217, "symmetry": "T2u", "allowed_in": "neither Raman nor infrared", "gruneisen_parameter": 1.56, "slope_cm-1_per_GPa": 3.1, "kinetic_energy_and_motion": "Ca 93%"}, {"frequency_cm-1": 269, "symmetry": "T1u", "allowed_in": "infrared", "gruneisen_parameter": 1.15, "slope_cm-1_per_GPa": 2.9, "kinetic_energy_and_motion": "Ca 86%"}, {"frequency_cm-1": 288, "symmetry": "T1u", "allowed_in": "infrared", "gruneisen_parameter": 2.71, "slope_cm-1_per_GPa": 7.2, "kinetic_energy_and_motion": "Ca 53%, O 47%"}, {"frequency_cm-1": 296, "symmetry": "T1g", "allowed_in": "neither Raman nor infrared", "gruneisen_parameter": 2.37, "slope_cm-1_per_GPa": 6.5, "kinetic_energy_and_motion": "O 100%; turns ZrO₆ groups"}, {"frequency_cm-1": 300, "symmetry": "T2u", "allowed_in": "neither Raman nor infrared", "gruneisen_parameter": 2.5, "slope_cm-1_per_GPa": 6.9, "kinetic_energy_and_motion": "O 90%; bends ZrO₆ groups"}, {"frequency_cm-1": 325, "symmetry": "T1u", "allowed_in": "infrared", "gruneisen_parameter": 2.1, "slope_cm-1_per_GPa": 6.3, "kinetic_energy_and_motion": "O 74%, Ca 24%"}, {"frequency_cm-1": 336, "symmetry": "T2g", "allowed_in": "Raman", "gruneisen_parameter": 1.74, "slope_cm-1_per_GPa": 5.4, "kinetic_energy_and_motion": "O 100%"}, {"frequency_cm-1": 387, "symmetry": "A2u", "allowed_in": "neither Raman nor infrared", "gruneisen_parameter": 0.96, "slope_cm-1_per_GPa": 3.4, "kinetic_energy_and_motion": "Ca 100%"}, {"frequency_cm-1": 404, "symmetry": "T1u", "allowed_in": "infrared", "gruneisen_parameter": 0.65, "slope_cm-1_per_GPa": 2.4, "kinetic_energy_and_motion": "O 48%, Ca 31%, Zr 20%"}, {"frequency_cm-1": 443, "symmetry": "Eg", "allowed_in": "Raman", "gruneisen_parameter": 0.69, "slope_cm-1_per_GPa": 2.8, "kinetic_energy_and_motion": "O 100%; stretches Zr–O antisymmetrically"}, {"frequency_cm-1": 446, "symmetry": "T1u", "allowed_in": "infrared", "gruneisen_parameter": 0.68, "slope_cm-1_per_GPa": 2.8, "kinetic_energy_and_motion": "O 83%; stretches Zr–O antisymmetrically"}, {"frequency_cm-1": 487, "symmetry": "T2g", "allowed_in": "Raman", "gruneisen_parameter": 1.08, "slope_cm-1_per_GPa": 4.8, "kinetic_energy_and_motion": "O 100%; bends ZrO₆ groups"}, {"frequency_cm-1": 608, "symmetry": "A1g", "allowed_in": "Raman", "gruneisen_parameter": 0.48, "slope_cm-1_per_GPa": 2.7, "kinetic_energy_and_motion": "O 100%; stretches Zr–O symmetrically"}], "bulk_modulus_GPa": 108}, "ground_state": {"method": "r²SCAN", "program": "dft", "energy_above_hull_meV_per_atom": 16, "magnetic_order": "none"}, "notes_on_the_results": {"notes": ["A separate calculation of its harmonic spectrum, by frozen waves, found no imaginary mode at its own wavevectors."]}, "run_times": {"this_property": ["r²SCAN relaxation in a fixed cell, 3 runs (15 atoms, 6×6×6 k-mesh): from 7 s to 10 s (both of those: 3 steps) on 16 vCPUs (AMD EPYC), summing to 26 s.", "r²SCAN DFPT Γ-point phonons with their ground state, 3 runs (15 atoms, 4×4×4 k-mesh): 21 to 22 s each on 16 vCPUs (AMD EPYC), summing to 64 s.", "Together these used 24 vCPU-minutes."]}}